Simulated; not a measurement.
{"formula": "NiRuIr3", "space_group": "P2_1/m", "property": "plasma frequency and Fermi velocity", "method": {"name": "r²SCAN", "program": "The DFT code and BoltzTraP2 26.3.1", "known_error": "In our tests on 28 metals, its plasma frequencies missed the measured ones by 13% in the median and were mostly too high, most of all in the magnets Fe and FeSn, at 1.7 and 2.6 times the measured."}, "notes": ["BoltzTraP2 interpolated the bands from 8730 irreducible k-points. The sums over the Fermi surface are at 300 K, without spin–orbit coupling. The plasma frequency is Drude's, unscreened. All electrons are taken to have one mean free path λ, which isn't calculated. Correlations that make electrons heavier are left out.", "These are the figures of the magnetic order that is given, and can change much with that order."], "caution": "The crystal's structure or ground state is in some doubt; see the notes after the results.", "structure": {"cell": {"a": 4.665, "b": 4.296, "c": 7.104, "beta": 109.11}, "sites": [["Ni", "2e", 0.2376, 0.25, 0.3017], ["Ru", "2e", 0.4413, 0.25, 0.6982], ["Ir", "2e", 0.0283, 0.25, 0.8957], ["Ir", "2e", 0.6334, 0.25, 0.1023], ["Ir", "2e", 0.8293, 0.25, 0.5029]], "relaxed_in": "r²SCAN", "starting_structure": "a calculated one from the Alexandria database"}, "values": {"plasma_frequency_eV": 3.99, "rms_fermi_velocity_1e5_m_per_s": 2.6, "resistivity_times_mean_free_path_1e-16_ohm_m2": 9.06, "lowest_plasma_frequency_eV": 3.45, "highest_plasma_frequency_eV": 4.72, "resistivity_times_mean_free_path_along_best_axis_1e-16_ohm_m2": 6.38, "resistivity_times_mean_free_path_along_worst_axis_1e-16_ohm_m2": 11.9, "spin_polarisation_of_current_percent": -16}, "ground_state": {"method": "r²SCAN", "program": "dft", "energy_above_hull_meV_per_atom": 83, "magnetic_order": "ferromagnetic", "kind_of_order_is_decided_in_this_method": false}, "notes_on_the_results": {"notes": ["The plasma frequency is 4.72 eV along b, 3.67 along a and 3.45 normal to the ab plane, with a root mean square of 3.99.", "The resistivity times λ is 6.38 × 10⁻¹⁶ Ω m² along b, 11.0 at 13° from a and 11.9 at 13° from the normal to the ab plane, with a harmonic mean of 9.06.", "The mean plasma frequency is 2.59 eV for the majority spin and 3.03 eV for the minority spin, which add in squares. In these sums the two spins have 0.70 and 0.51 states per eV and atom, with root-mean-square velocities of 2.23 and 3.03 × 10⁵ m/s. With one relaxation time, the current's spin polarisation is 16%, in favour of the minority spin.", "The remaining notes are on the crystal's structure and ground state.", "The magnetic order is undecided, since the lowest states are too close to rank with confidence. DFT often gives a metal weak moments that the real one lacks, so this one's may not be real."]}, "run_times": {"this_property": ["r²SCAN single point with band energies, 34 runs (10 atoms, 640 k-points, spin-polarised): from 24 s (bands at 370 k-points) to 2.0 min (bands at 485 k-points) on 16 vCPUs, summing to 32 min.", "BoltzTraP2, band interpolation and Boltzmann transport, 4 runs (10 atoms, 19 bands): from 5 s (162 irreducible k-points) to 84 s (3,102 irreducible k-points) on 4 vCPUs (AMD EPYC), summing to 1.9 min.", "BoltzTraP2, band interpolation and Boltzmann transport (10 atoms, 19 bands, 8,730 irreducible k-points): 3.6 min on 32 vCPUs (AMD EPYC).", "Together these used 11 vCPU-hours."]}}